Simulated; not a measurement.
{"formula": "LaAgAl6", "space_group": "P4/mmm", "property": "plasma frequency and Fermi velocity", "method": {"name": "r²SCAN", "program": "The DFT code and BoltzTraP2 26.3.1", "known_error": "In our tests on 28 metals, its plasma frequencies missed the measured ones by 13% in the median and were mostly too high, most of all in the magnets Fe and FeSn, at 1.7 and 2.6 times the measured."}, "notes": ["BoltzTraP2 interpolated the bands from 14865 irreducible k-points. The sums over the Fermi surface are at 300 K, without spin–orbit coupling. The plasma frequency is Drude's, unscreened. All electrons are taken to have one mean free path λ, which isn't calculated. Correlations that make electrons heavier are left out."], "values": {"plasma_frequency_eV": 3.77, "rms_fermi_velocity_1e5_m_per_s": 6.54, "resistivity_times_mean_free_path_1e-16_ohm_m2": 24.5, "lowest_plasma_frequency_eV": 3.01, "highest_plasma_frequency_eV": 4.11, "resistivity_times_mean_free_path_along_best_axis_1e-16_ohm_m2": 21.4, "resistivity_times_mean_free_path_along_worst_axis_1e-16_ohm_m2": 34.4}, "structure": {"cell": {"a": 4.469, "c": 8.15}, "sites": [["La", "1a", 0, 0, 0], ["Ag", "1b", 0, 0, 0.5], ["Al", "2h", 0.5, 0.5, 0.1538], ["Al", "4i", 0, 0.5, 0.3283]], "relaxed_in": "r²SCAN", "starting_structure": "a calculated one from the Alexandria database"}, "ground_state": {"method": "r²SCAN", "program": "dft", "energy_above_hull_meV_per_atom": 31, "magnetic_order": "none"}, "notes_on_the_results": {"notes": ["The plasma frequency is 4.11 eV in the ab plane and 3.01 along c, with a root mean square of 3.77. On their own k-mesh, these sums have 0.26 states per eV and atom at the Fermi level.", "The resistivity times λ is 21.4 × 10⁻¹⁶ Ω m² in the ab plane and 34.4 along c, with a harmonic mean of 24.5."]}, "run_times": {"this_property": ["r²SCAN single point with band energies, 2 runs (8 atoms, 294 k-points): 10 s (bands at 56 k-points) and 13 s (bands at 135 k-points) on 4 vCPUs (AMD EPYC).", "r²SCAN single point with band energies, 19 runs (8 atoms, 294 k-points): from 8 s (bands at 320 k-points) to 26 s (bands at 2,124 k-points) on 16 vCPUs (AMD EPYC), summing to 4.8 min.", "BoltzTraP2, band interpolation and Boltzmann transport, 5 runs (8 atoms, 6 bands): from 4 s (56 irreducible k-points) to 31 s (2,024 irreducible k-points) on 4 vCPUs (AMD EPYC), summing to 57 s.", "BoltzTraP2, band interpolation and Boltzmann transport, 2 runs (8 atoms, 6 bands): 2.3 min (5,313 irreducible k-points) and 20 min (14,865 irreducible k-points) on 32 vCPUs.", "Together these used 13 vCPU-hours."]}}